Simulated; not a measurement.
{"formula": "SrMgF4", "space_group": "Cmcm", "property": "phonon spectrum", "method": {"name": "harmonic phonons by finite displacements in r²SCAN", "program": "Our DFT code for the forces and phonopy 4.13 for the interpolation, with our own scripts for the force constants and sums", "known_error": "In our tests of r²SCAN, 11 of 136 crystals with a measured structure had an imaginary mode, and in 7 crystals whose lowest mode was at 20i to 73i cm⁻¹, VASP's lay within 9 cm⁻¹ of it."}, "notes": ["The force constants are from frozen waves at 6 distinct wavevectors, on a superlattice that is at least 8 Å across.", "The LO–TO splitting is from Born charges and ε∞ found by perturbation theory in our DFT code with r²SCAN.", "The optical frequencies at Γ are without the shift of the longitudinal modes.", "The zone's boundary is listed only where a wave doubles the cell.", "The dispersion's lines are in the reciprocal axes of the conventional cell, and run from Γ up to the wave that doubles the primitive cell. A point with * is interpolated, which is least sure for the lowest branches, and can make a real mode imaginary. At ζ = 0 the longitudinal modes have their shift for that direction. On a superlattice under 10 Å across, a low mode with * can be off by half or more, as one was in our test of HfVGe.", "A negative frequency is an imaginary one.", "Wavevectors q are in the reciprocal axes of the conventional cell. After ≡ comes the shortest equivalent one.", "The remaining notes are on the crystal's structure and ground state.", "A real form can lie above another if it is made at high pressure or temperature. DFT can also misrank two forms, as r²SCAN puts rutile above anatase, and hcp Co above bcc.", "The gap of a halide in r²SCAN is typically 25 to 35% too narrow, by our tests."], "caution": "Some of these results are doubtful; see the notes after them.", "values": {"has_imaginary_modes": true, "most_imaginary_frequency_cm-1": -112, "most_imaginary_at": "Γ", "highest_frequency_cm-1": 653, "optical_frequencies_at_gamma_cm-1": [-112, 88, 89, 100, 102, 103, 103, 122, 135, 180, 193, 203, 209, 224, 228, 259, 285, 288, 300, 310, 321, 326, 335, 336, 343, 362, 433, 434, 434, 480, 513, 578, 610], "highest_longitudinal_frequency_at_gamma_cm-1": 653, "frequencies_at_zone_boundary_cm-1": {"q = (1/2, 1/2, 0)": [-102, -89, 23, 41, 68, 80, 90, 124, 160, 170, 173, 179, 193, 201, 213, 237, 245, 269, 274, 280, 298, 307, 319, 325, 334, 340, 356, 358, 393, 423, 431, 459, 468, 501, 579, 608], "q = (1, 0, 0) ≡ (0, 1, 0)": [-95, 36, 46, 58, 75, 87, 104, 106, 116, 122, 127, 129, 184, 195, 197, 205, 224, 234, 259, 283, 308, 309, 313, 317, 321, 326, 344, 362, 393, 431, 436, 453, 469, 517, 580, 652], "q = (1/2, 1/2, 1/2)": [-67, -67, 67, 67, 90, 90, 96, 96, 157, 157, 178, 178, 216, 216, 228, 228, 248, 248, 280, 280, 299, 299, 324, 324, 342, 342, 370, 370, 392, 392, 437, 437, 484, 484, 596, 596], "q = (1, 0, 1/2) ≡ (0, 1, 1/2)": [40, 40, 82, 82, 94, 94, 118, 118, 133, 133, 152, 152, 176, 176, 203, 203, 253, 253, 268, 268, 275, 275, 319, 319, 325, 325, 346, 346, 414, 414, 434, 434, 518, 518, 602, 602], "q = (0, 0, 1/2)": [64, 64, 90, 90, 92, 92, 110, 110, 124, 124, 132, 132, 168, 168, 203, 203, 252, 252, 267, 267, 276, 276, 324, 324, 325, 325, 361, 361, 420, 420, 434, 434, 494, 494, 615, 615]}, "dispersion_cm-1": {"(ζ, 0, 0)": {"ζ = 0": [-112, 0, 0, 0, 88, 89, 100, 103, 103, 122, 125, 135, 180, 193, 203, 209, 224, 228, 259, 288, 300, 310, 321, 326, 335, 336, 343, 362, 381, 433, 434, 480, 513, 517, 578, 610], "ζ = 1/2*": [-100, -92, 36, 43, 61, 77, 90, 126, 160, 170, 175, 184, 192, 192, 218, 229, 253, 266, 278, 278, 295, 306, 326, 328, 330, 340, 352, 356, 406, 408, 437, 458, 468, 502, 579, 608], "ζ = 1": [-95, 36, 46, 58, 75, 87, 104, 106, 116, 122, 127, 129, 184, 195, 197, 205, 224, 234, 259, 283, 308, 309, 313, 317, 321, 326, 344, 362, 393, 431, 436, 453, 469, 517, 580, 652]}, "(0, ζ, 0)": {"ζ = 0": [-112, 0, 0, 0, 88, 100, 102, 103, 103, 122, 135, 162, 185, 193, 203, 209, 224, 228, 259, 285, 288, 300, 316, 321, 326, 335, 343, 362, 382, 433, 434, 459, 480, 513, 578, 653], "ζ = 1/2*": [-104, 23, 28, 50, 75, 87, 103, 108, 113, 122, 132, 147, 182, 195, 200, 206, 224, 231, 259, 284, 296, 305, 315, 321, 326, 326, 353, 354, 388, 432, 435, 456, 475, 515, 579, 652], "ζ = 1": [-95, 36, 46, 58, 75, 87, 104, 106, 116, 122, 127, 129, 184, 195, 197, 205, 224, 234, 259, 283, 308, 309, 313, 317, 321, 326, 344, 362, 393, 431, 436, 453, 469, 517, 580, 652]}, "(0, 0, ζ)": {"ζ = 0": [-105, 0, 0, 0, 89, 100, 102, 103, 103, 122, 128, 135, 180, 193, 203, 224, 228, 252, 259, 285, 288, 307, 310, 321, 326, 335, 336, 362, 397, 433, 434, 434, 480, 513, 610, 635], "ζ = 1/4*": [-63, 37, 59, 74, 86, 92, 98, 104, 115, 131, 134, 142, 174, 178, 196, 220, 236, 242, 266, 282, 284, 291, 317, 323, 326, 329, 356, 357, 414, 417, 433, 434, 497, 500, 608, 629], "ζ = 1/2": [64, 64, 90, 90, 92, 92, 110, 110, 124, 124, 132, 132, 168, 168, 203, 203, 252, 252, 267, 267, 276, 276, 324, 324, 325, 325, 361, 361, 420, 420, 434, 434, 494, 494, 615, 615]}}, "density_of_states": {"bin_width_cm-1": 40, "percent_of_modes": [1, 7, 10, 7, 7, 9, 9, 9, 12, 5, 5, 4, 5, 0, 2, 3, 0], "percent_imaginary": 3.9}, "mean_frequency_cm-1": null, "zero_point_energy_meV_per_atom": null, "vibrational_entropy_J_per_K_mol_atoms": null, "isochoric_heat_capacity_J_per_K_mol_atoms": null}, "structure": {"cell": {"a": 4.031, "b": 14.581, "c": 5.511}, "sites": [["Sr", "4c", 0, 0.3358, 0.25], ["Mg", "4c", 0, 0.0904, 0.25], ["F", "4a", 0, 0, 0], ["F", "4c", 0, 0.6, 0.25], ["F", "8f", 0, 0.1873, 0.0014]], "relaxed_in": "r²SCAN", "starting_structure": "a calculated one from the Materials Project"}, "ground_state": {"method": "r²SCAN", "program": "our DFT code", "energy_above_hull_meV_per_atom": 54, "magnetic_order": "none"}, "notes_on_the_results": {"notes": ["There are imaginary modes at 4 of the 6 wavevectors that were calculated. The lowest calculated mode is 112i cm⁻¹ at Γ. It has 91% of its kinetic energy on F. F moves furthest. So the crystal would distort at 0 K, unless zero-point motion prevents it. Heat can make such a structure stable, which harmonic phonons can't show.", "The sums over the modes don't count as values, since they need every mode to be real. With every imaginary mode, which is 3.9% of all, taken as a real one of the same size, the sums over the zone give a mean frequency of 266 cm⁻¹, a zero-point energy of 49.4 meV per atom, and at 298 K an entropy of 26.2 and a heat capacity of 21.2 J/(K·mol of atoms). The lowest gap in the spectrum runs from 529 to 578 cm⁻¹.", "The remaining notes are on the crystal's structure and ground state.", "Another structure of this formula, a measured one (COD 2012071) in space group P2_1, lies 38 meV per atom below the crystal."]}, "run_times": {"this_property": ["Our DFT code, r²SCAN single point, 15 runs (12 atoms, 80 k-points): 14 to 20 s each on 4 vCPUs (AMD EPYC), summing to 4.3 min.", "Our DFT code, r²SCAN single point, 41 runs (24 atoms, 40 k-points): 9 to 17 s each on 16 vCPUs (AMD EPYC), summing to 8.1 min.", "Our DFT code, r²SCAN DFPT permittivity and Born charges with their ground state (12 atoms, 60 k-points, further k-points of its own for the field's response): 6 s on 16 vCPUs (AMD EPYC).", "phonopy, phonon spectrum and thermal properties from given force constants (12 atoms): 9 s on 4 vCPUs (Intel Xeon).", "phonopy, phonon density of states from given force constants (12 atoms): 4 s on 4 vCPUs (Intel Xeon).", "phonopy, phonon dispersion from given force constants (12 atoms): 1 s on 4 vCPUs (Intel Xeon).", "Together these used 2.5 vCPU-hours."]}}